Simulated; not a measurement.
{"formula": "Ta4NbMn", "space_group": "P4/mmm", "property": "relaxed structure and formation energy", "method": {"name": "r²SCAN", "program": "dft", "known_error": "On alloys and other crystals with few anions or none in our tests, it missed measured formation enthalpies by 0.05 eV per atom and volumes by 1.5% on average. Its competing phases and elements may have used any of our builds. Put on one zero, their energies agreed within 0.13 meV per atom in nine of ten, but about one magnetic run in fifty ended in another state."}, "notes": ["A learned potential took the relaxation's first steps, and DFT finished it. No distortion of lower symmetry was looked for, except any that an order of spins or orbitals brings, so the crystal may be unstable against one.", "The values with spin–orbit coupling rest on a further run, with no atom moved. All the others leave it out.", "The hull is built from a list of measured and predicted phases of these elements, in the same method. Most of those were relaxed by a learned potential and then loosely by DFT, which in a few left the potential's cell as it was.", "In our tests the cohesive energies of 22 transition metals missed by 0.4 eV per atom on average, and a compound carries its elements' errors in proportion.", "The states at the Fermi level are averaged over about 0.1 eV.", "A label such as Ta1 counts that element's sites, in the structure's order.", "The formation energy is relative to bcc Ta, bcc Nb and antiferromagnetic δ-Mn (lower in r²SCAN than its usual form).", "Our list of phases has no other structure of this formula, so none was compared."], "structure": {"cell": {"a": 3.18, "c": 9.93}, "sites": [["Ta", "2g", 0, 0, 0.3505], ["Ta", "2h", 0.5, 0.5, 0.1709], ["Nb", "1a", 0, 0, 0], ["Mn", "1d", 0.5, 0.5, 0.5]], "relaxed_in": "r²SCAN", "before_relaxation": {"source": "a calculated one from the Alexandria database", "space_group": "P4/mmm", "cell": {"a": 3.199, "c": 9.956}, "sites": [["Ta", "2g", 0, 0, 0.3497], ["Ta", "2h", 0.5, 0.5, 0.1716], ["Nb", "1a", 0, 0, 0], ["Mn", "1d", 0.5, 0.5, 0.5]]}}, "values": {"formation_energy_eV_per_atom": -0.003, "energy_above_hull_meV_per_atom": 46, "cohesive_energy_eV_per_atom": 6.92, "band_gap_eV": 0.0, "states_at_fermi_level_per_eV_per_atom": 0.82, "unenhanced_sommerfeld_coefficient_mJ_per_K2_per_mol_of_atoms": 1.92, "density_g_per_cm3": 14.42, "volume_Å3_per_atom": 16.73, "magnetic_order": "none", "formation_energy_with_spin_orbit_eV_per_atom": -0.01, "band_gap_with_spin_orbit_eV": 0.0, "states_at_fermi_level_with_spin_orbit_per_eV_per_atom": 0.84, "dimensions_of_bonding": 3, "is_polar": false, "nearest_neighbours_Å": {"Ta–Mn": 2.69, "Ta–Nb": 2.82}, "neighbours": {"Ta1": "4 Mn at 2.69 Å, 9 Ta (4 at 2.87, 1 at 2.97 and 4 at 3.18 Å) and 1 Nb at 3.48 Å", "Ta2": "4 Nb at 2.82 Å, 9 Ta (4 at 2.87, 4 at 3.18 and 1 at 3.39 Å) and 1 Mn at 3.27 Å", "Nb": "10 Ta (8 at 2.82 and 2 at 3.48 Å) and 4 Nb at 3.18 Å", "Mn": "10 Ta (8 at 2.69 and 2 at 3.27 Å) and 4 Mn at 3.18 Å"}, "lowest_mixture_of_other_formulas": [{"formula": "Ta", "space_group": "P-42_1m", "share_of_atoms": 0.389, "formation_energy_eV_per_atom": -0.01, "lies_below_the_elements_reference": true, "structure_is_from": "the Materials Project"}, {"formula": "TaMn", "space_group": "Pm-3m", "share_of_atoms": 0.333, "formation_energy_eV_per_atom": -0.131, "structure_is_by_analogy": true}, {"formula": "Ta2Nb3", "space_group": "C2/m", "share_of_atoms": 0.278, "formation_energy_eV_per_atom": -0.005, "structure_is_by_analogy": true}], "energy_above_that_mixture_meV_per_atom": 46}, "notes_on_the_results": {"notes": ["No lower state came from starting with parallel or opposed spins."]}, "run_times": {"relaxation_and_ground_state": ["The learned potential PET-OMat, first guess at the structure, which DFT may not use (6 atoms): 9 s on 4 vCPUs (AMD EPYC).", "r²SCAN single point, 19 runs: from 7 s (6 atoms, 432 k-points, light settings) to 43 s (12 atoms, 242 k-points, spin-polarised, light settings) on 4 vCPUs (AMD EPYC), summing to 6.3 min.", "r²SCAN single point, 6 runs (spin-polarised, light settings): from 10 s (12 atoms, 196 k-points) to 33 s (24 atoms, 108 k-points) on 16 vCPUs (AMD EPYC), summing to 1.7 min.", "r²SCAN relaxation (6 atoms, 384 k-points, 6 steps): 14 s on 4 vCPUs (AMD EPYC).", "r²SCAN relaxation, 3 runs (6 atoms): from 11 s (864 k-points, 5 steps) to 16 s (324 k-points, spin-polarised, 9 steps) on 16 vCPUs (AMD EPYC), summing to 42 s.", "r²SCAN single point, 3 runs (6 atoms, spin-polarised, light settings): from 27 s (400 k-points) to 30 s (392 k-points) on 4 vCPUs (AMD EPYC), summing to 84 s.", "r²SCAN single point with band energies (6 atoms, 432 k-points, bands at 207 k-points): 17 s on 4 vCPUs (AMD EPYC).", "r²SCAN single point with density of states (6 atoms, 243 k-points, 1,944-point k-mesh for the density of states): 10 s on 4 vCPUs (AMD EPYC).", "r²SCAN+SOC single point with density of states (6 atoms, 243 k-points, 1,944-point k-mesh for the density of states): 13 s on 16 vCPUs (AMD EPYC).", "Together these used 76 vCPU-minutes."]}}